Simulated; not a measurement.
{"formula": "BaLu2O4", "space_group": "Fd-3m", "property": "lattice thermal conductivity", "of": {"temperature_K": 300}, "method": {"name": "the phonons' Boltzmann equation with three-phonon, four-phonon and isotope scattering, and wave-like tunnelling between branches, on forces from r²SCAN", "program": "The DFT code, phono3py 4.13 and FourPhonon 1.3, with our own scripts for the force constants", "known_error": "In our test of r²SCAN near 300 K on 44 crystals that are bonded in three dimensions, it lay typically 13% above single crystals' measured values and 50% above polycrystals', and one in ten was off by a factor of 2."}, "notes": ["The crystal is taken as perfectly ordered, and any mixing of its elements on one kind of site, as in a solid solution, would usually lower the conductivity, and greatly if their masses differ widely.", "The conductivity is a mean over directions, for the perfect lattice as it is at 0 K, whether or not that survives to this temperature.", "The force constants were fitted to the forces in 44 randomly displaced supercells, with Born charges found by perturbation theory with r²SCAN.", "The strongest bonds set the cubic forces' share, which says little of a loosely held atom.", "The carriers' medians are weighted by the heat that each mode carries, and that of the free path needn't be the product of the other two. These medians follow whichever modes still carry the heat, so more scattering can raise them.", "Branches are counted from the lowest at each wavevector.", "The phonons' mesh has 729 wavevectors, and a listed mode's share of the heat is that of all its equivalent wavevectors together. The modes nearest Γ also stand for the longer waves that the mesh misses, so their shares, and those of the lowest frequencies, depend on the mesh.", "Tunnelling between branches is in the conductivity, and is left out of the shares of the heat and of the medians.", "Wavevectors q are in the reciprocal axes of the conventional cell.", "The remaining notes are on the crystal's structure and ground state.", "The gap in r²SCAN is typically 20 to 30% too narrow, by our tests."], "caution": "The crystal's structure or ground state is in some doubt; see the notes after the results.", "values": {"conductivity_W_per_m_K": 7.6, "isotopically_pure_conductivity_W_per_m_K": 7.7, "conductivity_in_100_nm_grains_W_per_m_K": 4.2, "frequency_below_which_heat_is_carried_in_100_nm_grains_cm-1": {"50%": 55, "90%": 149}, "percent_of_heat_by_the_lowest_three_branches_in_100_nm_grains": 68, "lattice_thermal_diffusivity_mm2_per_s": 3.7, "isochoric_heat_capacity_MJ_per_m3_K": 2.09, "heat_carriers": {"median_free_path_nm": 85, "median_speed_km_per_s": 2.3, "median_lifetime_ps": 29, "percent_of_heat_capacity_that_carries_half_the_heat": 0.86}, "frequency_below_which_heat_is_carried_cm-1": {"50%": 42, "90%": 116}, "percent_of_heat_by_frequency_cm-1": {"0 to 20": 13, "20 to 40": 33, "40 to 60": 27, "60 to 80": 9, "80 to 100": 4, "100 to 120": 4, "120 to 140": 3, "140 to 160": 1, "over 160": 5}, "percent_of_heat_by_branch": {"1": 25, "2": 30, "3": 27, "4": 1, "5": 3, "6": 1, "7 to 42": 13}, "modes_that_carry_the_most_heat": [{"branch": 3, "at": "q = (1/9, 1/9, 1/9)", "equivalent_wavevectors": 8, "frequency_cm-1": 32, "speed_km_per_s": 4.8, "lifetime_ps": 77, "percent_of_heat": 8.7}, {"branch": 3, "at": "q = (1/3, 1/9, 1/9)", "equivalent_wavevectors": 24, "frequency_cm-1": 57, "speed_km_per_s": 4.2, "lifetime_ps": 29, "percent_of_heat": 5.2}, {"branch": 3, "at": "q = (2/9, 0, 0)", "equivalent_wavevectors": 6, "frequency_cm-1": 33, "speed_km_per_s": 4.4, "lifetime_ps": 75, "percent_of_heat": 4.9}, {"branch": 3, "at": "q = (2/9, 2/9, 0)", "equivalent_wavevectors": 12, "frequency_cm-1": 50, "speed_km_per_s": 4.2, "lifetime_ps": 38, "percent_of_heat": 3.9}, {"branch": 2, "at": "q = (1/9, 1/9, 1/9)", "equivalent_wavevectors": 8, "frequency_cm-1": 13, "speed_km_per_s": 1.9, "lifetime_ps": 210, "percent_of_heat": 3.7}, {"branch": 1, "at": "q = (1/9, 1/9, 1/9)", "equivalent_wavevectors": 8, "frequency_cm-1": 13, "speed_km_per_s": 1.9, "lifetime_ps": 210, "percent_of_heat": 3.7}, {"branch": 1, "at": "q = (1/3, 1/9, 1/9)", "equivalent_wavevectors": 24, "frequency_cm-1": 27, "speed_km_per_s": 2.5, "lifetime_ps": 50, "percent_of_heat": 3.3}, {"branch": 2, "at": "q = (1/3, 1/9, 1/9)", "equivalent_wavevectors": 24, "frequency_cm-1": 29, "speed_km_per_s": 2.2, "lifetime_ps": 54, "percent_of_heat": 2.7}], "heat_capacity_weighted_anharmonic_linewidth_percent_of_frequency": 2.8, "cubic_forces_at_classical_thermal_displacements_percent_of_harmonic": 16, "four_phonon_percent_of_heat_carrying_phonons_scattering": 3, "tunnelling_percent_of_conductivity": 6}, "structure": {"origin_choice": 2, "cell": {"a": 9.787}, "sites": [["Ba", "8a", 0.125, 0.125, 0.125], ["Lu", "16d", 0.5, 0.5, 0.5], ["O", "32e", 0.2714, 0.2714, 0.2714]], "relaxed_in": "r²SCAN", "starting_structure": "a calculated one from the Open Quantum Materials Database"}, "ground_state": {"method": "r²SCAN", "program": "dft", "energy_above_hull_meV_per_atom": 45, "magnetic_order": "none"}, "notes_on_the_results": {"notes": ["The conductivity would be 3% higher without four-phonon scattering, and 1% lower in the relaxation-time approximation.", "Our own correction for the longest sound waves, which phono3py's mesh samples poorly, gives 13% of the conductivity.", "The grains' walls are taken to scatter every phonon. The conductivity in grains includes 0.40 W/(m K) of tunnelling, which was calculated again with the walls' scattering added to the modes' widths.", "Tunnelling isn't calculated again for the mean values without four-phonon scattering and with one isotope of each element, but is held at 0.46 W/(m K).", "By the fitted force constants, the lowest optical mode at Γ is 85 cm⁻¹, with 96% of its kinetic energy on Lu; and the lowest mode of the waves that double the cell, at L, is 43 cm⁻¹, moving the atoms mostly across the wavevector, with 68% of its kinetic energy on Lu, 19% on Ba and 12% on O. A mode can be low because its atoms are heavy, so these shares needn't show which atom is held most loosely.", "A separate calculation of its harmonic spectrum, by frozen waves, found no imaginary mode at its own wavevectors.", "The remaining notes are on the crystal's structure and ground state.", "Another structure of this formula, one from the Materials Project in space group Pnma, lies 45 meV per atom below the crystal."]}, "run_times": {"this_property": ["Drawing of randomly displaced supercells: 1 s on 4 vCPUs (AMD EPYC).", "r²SCAN single point, 36 runs: from 15 s (56 atoms, 2 k-points) to 33 s (56 atoms, 4 k-points) on 4 vCPUs (AMD EPYC), summing to 14 min.", "r²SCAN single point, 12 runs (70 atoms): from 12 s to 29 s (both of those: 4 k-points) on 16 vCPUs (AMD EPYC), summing to 3.5 min.", "r²SCAN DFPT permittivity and Born charges with their ground state (14 atoms, 4×4×4 k-mesh, further k-points of its own for the field's response): 8 s on 16 vCPUs (AMD EPYC).", "phono3py and FourPhonon, phonon Boltzmann transport with three-phonon scattering and randomly sampled four-phonon processes, after a fit of force constants to given forces (14 atoms, 729 three-phonon q-points): 1.9 min on 16 vCPUs (AMD EPYC).", "Together these used 2.4 vCPU-hours."]}}